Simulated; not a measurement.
{"formula": "MnPSe4", "space_group": "C2/m", "property": "phonon spectrum", "method": {"name": "harmonic phonons by finite displacements in r²SCAN+rVV10", "program": "The DFT code for the forces and phonopy 4.13 for the interpolation, with our own scripts for the force constants and sums", "known_error": "In our tests on crystals that r²SCAN makes magnetic metals, the highest optical frequency at Γ, without any longitudinal shift, was typically 4% from the measured one and at worst 19% (12 crystals), but it gave a stable ferromagnet (hcp Co) a large imaginary mode in two programs."}, "notes": ["The force constants are from frozen waves at 6 distinct wavevectors, on a superlattice that is at least 6 Å across. The softest waves were calculated again with more k-points.", "The electrons are smeared by 0.15 eV, which weakens any anomaly that comes from the Fermi surface.", "The sums over the modes are given whether or not the crystal survives to each temperature, and leave out anharmonicity, thermal expansion, the electrons' part and the spins' part.", "The k-points can move a metal's low modes far: in our tests a denser mesh raised one by half in one metal, and made a large imaginary one real in another.", "An instability that the Fermi surface causes between the calculated wavevectors could be missed, as could a weak one to a uniform strain.", "The Debye temperature is that of a Debye spectrum with the same mean frequency, and can lie far from the usual one, which rests on the sound waves.", "The dispersion's lines are in the reciprocal axes of the conventional cell, and run from Γ up to the wave that doubles the primitive cell. A point with * is interpolated, which is least sure for the lowest branches, and can make a real mode imaginary. On a superlattice under 10 Å across, a low mode with * can be off by half or more, as one was in our test of HfVGe.", "Wavevectors q are in the reciprocal axes of the conventional cell.", "The remaining notes are on the crystal's structure and ground state.", "Without a U, r²SCAN+rVV10 can turn an insulating sulfide or selenide with moments into a metal, as r²SCAN did GaV₄S₈ in our tests, though most such metals had no gap in HSE06 either.", "r²SCAN+rVV10 can give a metal moments that are too large, or that the real one lacks, and can choose the wrong order."], "caution": "Some of these results are doubtful; see the notes after them.", "values": {"has_imaginary_modes": false, "highest_frequency_cm-1": 378, "optical_frequencies_at_gamma_cm-1": [109, 110, 140, 149, 160, 162, 165, 182, 186, 188, 236, 240, 248, 340, 374], "frequencies_at_zone_boundary_cm-1": {"q = (1, 0, 0)": [20, 24, 47, 102, 113, 139, 148, 156, 164, 166, 184, 184, 187, 236, 239, 249, 343, 378], "q = (1, 0, 1/2)": [52, 58, 81, 84, 117, 121, 145, 147, 168, 170, 175, 180, 184, 231, 271, 292, 298, 366], "q = (0, 0, 1/2)": [54, 62, 79, 81, 119, 120, 146, 146, 165, 171, 176, 182, 184, 230, 273, 297, 298, 363], "q = (1/2, 1/2, 0)": [92, 97, 120, 135, 139, 144, 145, 152, 164, 170, 172, 175, 177, 253, 277, 279, 280, 325], "q = (1/2, 1/2, 1/2)": [95, 106, 113, 114, 144, 144, 152, 156, 161, 163, 164, 177, 179, 224, 242, 257, 336, 356]}, "dispersion_cm-1": {"(ζ, 0, 0)": {"ζ = 0": [0, 0, 0, 109, 110, 140, 149, 160, 162, 165, 182, 186, 188, 236, 240, 248, 340, 374], "ζ = 1/4*": [8, 9, 18, 108, 110, 140, 149, 159, 162, 165, 182, 186, 187, 236, 240, 248, 340, 375], "ζ = 1/2*": [14, 17, 33, 106, 111, 140, 149, 158, 163, 166, 183, 186, 187, 236, 240, 249, 341, 376], "ζ = 3/4*": [18, 22, 43, 103, 112, 139, 148, 157, 163, 166, 184, 184, 187, 236, 239, 249, 343, 377], "ζ = 1": [20, 24, 47, 102, 113, 139, 148, 156, 164, 166, 184, 184, 187, 236, 239, 249, 343, 378]}, "(0, ζ, 0)": {"ζ = 0": [0, 0, 0, 109, 110, 140, 149, 160, 162, 165, 182, 186, 188, 236, 240, 248, 340, 374], "ζ = 1/4*": [54, 63, 99, 114, 132, 139, 157, 157, 161, 164, 167, 176, 239, 242, 258, 268, 314, 318], "ζ = 1/2*": [91, 98, 120, 135, 139, 144, 146, 152, 164, 171, 172, 175, 177, 253, 276, 280, 280, 325], "ζ = 3/4*": [61, 71, 101, 109, 135, 139, 156, 159, 162, 164, 166, 174, 239, 244, 257, 269, 316, 320], "ζ = 1": [20, 24, 47, 102, 113, 139, 148, 156, 164, 166, 184, 184, 187, 236, 239, 249, 343, 378]}, "(0, 0, ζ)": {"ζ = 0": [0, 0, 0, 109, 110, 140, 149, 160, 162, 165, 182, 186, 188, 236, 240, 248, 340, 374], "ζ = 1/8*": [7, 23, 35, 105, 108, 141, 150, 158, 164, 166, 181, 185, 187, 235, 245, 253, 338, 372], "ζ = 1/4*": [20, 44, 68, 94, 102, 142, 150, 152, 164, 168, 180, 181, 186, 233, 255, 267, 331, 366], "ζ = 3/8*": [38, 64, 77, 93, 96, 139, 144, 148, 164, 171, 177, 181, 184, 231, 267, 282, 316, 364], "ζ = 1/2": [54, 62, 79, 81, 119, 120, 146, 146, 165, 171, 176, 182, 184, 230, 273, 297, 298, 363]}}, "density_of_states": {"bin_width_cm-1": 20, "percent_of_modes": [0, 1, 3, 4, 6, 10, 7, 15, 20, 3, 1, 6, 6, 6, 2, 4, 4, 2, 1]}, "mean_frequency_cm-1": 179, "mean_frequency_by_element_cm-1": {"Mn": 234, "P": 255, "Se": 146}, "debye_temperature_of_the_mean_frequency_K": 343, "widest_gap_cm-1": 0, "zero_point_energy_meV_per_atom": 33.3, "vibrational_free_energy_meV_per_atom": {"50 K": 33, "100 K": 29, "200 K": 12, "298 K": -17, "600 K": -146, "1000 K": -378}, "vibrational_entropy_J_per_K_mol_atoms": {"50 K": 3.0, "100 K": 10.3, "200 K": 23.2, "298 K": 32.2, "600 K": 48.9, "1000 K": 61.5}, "isochoric_heat_capacity_J_per_K_mol_atoms": {"50 K": 6.4, "100 K": 15.0, "200 K": 21.4, "298 K": 23.2, "600 K": 24.5, "1000 K": 24.8}, "isochoric_specific_heat_at_298_K_J_per_g_K": 0.347, "mean_on_site_force_constant_N_per_m": {"Mn": 196, "P": 130, "Se": 112}, "rms_displacement_along_one_axis_at_298_K_Å": {"Mn": 0.089, "P": 0.098, "Se": 0.095}, "rms_displacement_along_one_axis_at_0_K_Å": {"Mn": 0.041, "P": 0.051, "Se": 0.042}, "rms_displacement_by_axis_at_298_K_Å": {"Mn": {"a": 0.108, "b": 0.078, "c": 0.075}, "P": {"a": 0.119, "b": 0.085, "c": 0.087}, "Se": {"a": 0.104, "b": 0.088, "c": 0.092}}}, "structure": {"cell": {"a": 12.133, "b": 3.484, "c": 6.123, "beta": 99.46}, "sites": [["Mn", "2a", 0, 0, 0], ["P", "2d", 0, 0.5, 0.5], ["Se", "4i", 0.1182, 0, 0.363], ["Se", "4i", 0.3838, 0, 0.1306]], "relaxed_in": "r²SCAN+rVV10", "starting_structure": "a calculated one from the Alexandria database"}, "ground_state": {"method": "r²SCAN+rVV10", "program": "dft", "energy_above_hull_meV_per_atom": 74, "magnetic_order": "ferromagnetic", "kind_of_order_is_decided_in_this_method": false}, "notes_on_the_results": {"notes": ["The zone's boundary is listed only where a wave doubles the cell. The softest mode there has 78% of its kinetic energy on Se and 14% on Mn, and moves the atoms mostly along b.", "The spectrum has no gap wider than 6 cm⁻¹.", "The displacements are rough, since they rest on long waves that slide layers, chains or molecules past one another.", "The forces are those of its calculated ferromagnetic order at 0 K.", "The remaining notes are on the crystal's structure and ground state.", "The magnetic order is undecided, since the lowest states are too close to rank with confidence."]}, "run_times": {"this_property": ["r²SCAN+rVV10 single point, 67 runs (spin-polarised): from 38 s to 2.5 min (both of those: 12 atoms, 360 k-points) on 16 vCPUs, summing to 84 min.", "phonopy, phonon spectrum and thermal properties from given force constants (6 atoms): 2 s on 4 vCPUs (AMD EPYC).", "phonopy, phonon density of states from given force constants (6 atoms): 2 s on 4 vCPUs (AMD EPYC).", "phonopy, phonon dispersion from given force constants (6 atoms): 2 s on 4 vCPUs (AMD EPYC).", "Together these used 22 vCPU-hours."]}}